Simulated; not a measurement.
{"formula": "RbLiBrCl", "space_group": "Cmcm", "property": "spin–orbit splittings at the band edges", "method": {"name": "r²SCAN with spin–orbit coupling", "program": "dft", "known_error": "In our tests on 11 semiconductors with no atom heavier than tellurium, r²SCAN's split-off energies were typically 5% under the measured ones (in Carrier and Wei, arXiv:cond-mat/0403409), while its gaps are usually too narrow, and its spin splittings have had only one test against measurement (Sakano et al., arXiv:1205.3005)."}, "notes": ["The bands, and so the gap, were made self-consistent with spin–orbit coupling, with no atom moved.", "The crystal has an inversion, which with time reversal keeps every level twofold, so no band's spins are split.", "The remaining notes are on the crystal's structure and ground state.", "The gap of a halide in r²SCAN+rVV10 is typically 25 to 35% too narrow, by our tests."], "caution": "Some of these results are doubtful; see the notes after them.", "values": {"r²SCAN_gap_without_the_coupling_eV": 5.46, "r²SCAN_gap_with_the_coupling_eV": 5.39, "valence_top_at": "Γ", "conduction_bottom_at": "Γ", "valence_spin_splitting_meV": 0, "valence_spin_splitting_coefficient_α_eV_Å": 0, "conduction_spin_splitting_meV": 0, "conduction_spin_splitting_coefficient_α_eV_Å": 0}, "structure": {"cell": {"a": 4.321, "b": 14.536, "c": 7.139}, "sites": [["Rb", "4c", 0, 0.3779, 0.25], ["Li", "4c", 0, 0.1022, 0.25], ["Br", "4c", 0, 0.6936, 0.25], ["Cl", "4a", 0, 0, 0]], "relaxed_in": "r²SCAN+rVV10", "starting_structure": "a calculated one, made by putting other elements into a structure from the Materials Project or the Crystallography Open Database and relaxing it with the learned potential PET-OMat"}, "ground_state": {"method": "r²SCAN+rVV10", "program": "dft", "energy_above_hull_meV_per_atom": 3, "magnetic_order": "none"}, "notes_on_the_results": {"notes": ["Without the coupling, the valence edge at Γ has three levels within 341 meV. With it, the second pair of levels there lies 253 meV lower than the first, and the third 536 meV lower. The closest fit to one threefold level has a split-off energy of 338 meV. That doesn't count as a value, since levels so far apart may be unrelated, and fit by chance.", "Without the coupling, the conduction edge isn't a threefold level that lies clear of the other bands, so it gets no split-off energy."]}, "run_times": {"this_property": ["r²SCAN single point, 2 runs (8 atoms): 7 s (48 k-points) and 14 s (162 k-points) on 4 vCPUs (Intel Xeon).", "r²SCAN single point with band energies, 2 runs (8 atoms, 48 k-points): 10 s (bands at 4 k-points) and 13 s (bands at 71 k-points) on 4 vCPUs (Intel Xeon).", "r²SCAN+SOC single point with band energies (8 atoms, 48 k-points, with a search for the band edges over many further k-points): 10 s on 16 vCPUs (Intel Xeon).", "Together these used 5.6 vCPU-minutes."]}}